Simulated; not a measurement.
{"formula": "VRh", "space_group": "Cmmm", "property": "core-level shift in X-ray photoemission", "of": {"line": "Rh 3d", "reference": "rhodium, in space group 225"}, "method": {"name": "r²SCAN without spin–orbit coupling, with a core electron lifted to the Fermi level on one atom in a supercell of 32 atoms, and the valence electrons relaxed (ΔSCF). Our own script subtracts the reference crystal's result", "program": "VASP 6.6.1", "known_error": "Our only tests on magnets were ten lines of Fe, Co, Ni, NiO, Co₃Sn₂S₂, CuBi₂O₄ and VN (to which r²SCAN gives moments), of which divalent Cu's lay 1.5 eV below the measured one, and the others from 0.7 below to 0.4 above, while in ionic oxides without moments most lines were about 1 eV too high."}, "notes": ["A positive shift is a higher binding energy than the reference's. The initial-state part is from the level's depth in the ground state, and the screening part is positive where the hole is screened less well than in the reference. Satellites, vibrations and surfaces are left out.", "The level's depth is from the crystal's own cell, and the screening part from two runs of the supercell with the same settings, with the hole and without. There the hole's atom is a species of its own, and the others may have softer PAW files.", "The reference was calculated at its measured structure."], "caution": "The crystal's structure or ground state is in some doubt; see the notes after the results.", "values": {"binding_energy_from_the_fermi_level_eV": 307.54, "binding_energy_shift_eV": 0.34, "initial_state_part_eV": 0.08, "screening_part_eV": 0.25, "counted_from": "the Fermi level", "reference_counted_from": "the Fermi level"}, "structure": {"cell": {"a": 5.744, "b": 6.7, "c": 2.793}, "sites": [["V", "4g", 0.2055, 0, 0], ["Rh", "4j", 0, 0.2836, 0.5]], "relaxed_in": "r²SCAN", "starting_structure": "a calculated one from the Materials Project"}, "ground_state": {"method": "r²SCAN", "program": "our DFT code", "energy_above_hull_meV_per_atom": 0, "magnetic_order": "antiferromagnetic", "kind_of_order_is_decided_in_this_method": false}, "notes_on_the_results": {"notes": ["The spins were started in the crystal's antiferromagnetic order. The reference, rhodium, is calculated with no moments allowed, so any shift includes what the moments themselves do.", "The remaining notes are on the crystal's structure and ground state.", "The magnetic order is undecided, since the lowest states are too close to rank with confidence. DFT often gives a metal weak moments that the real one lacks, so this one's may not be real."]}, "run_times": {"this_property": ["VASP, r²SCAN ground state with its core levels, 2 runs: 19 s (1 atom, 25×25×25 k-mesh) and 8.4 min (4 atoms, 4,000 k-points, spin-polarised) on 16 vCPUs (AMD EPYC).", "VASP, r²SCAN ΔSCF core-level binding energy from a ground state and a core-hole run, 2 runs (4×4×4 k-mesh): 7.0 min (27 atoms) and 17 min (32 atoms, spin-polarised) on 16 vCPUs.", "Together these used 8.8 vCPU-hours.", "Its runs, timed or not, include those on its reference."]}}